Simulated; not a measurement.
{"formula": "MgGaAlGe", "space_group": "Pm", "property": "electric field gradients and quadrupole couplings", "method": {"name": "r²SCAN", "program": "dft", "known_error": "In our tests on 74 crystals, 83 quadrupole couplings of various elements lay typically 10% from the measured ones, and within 25% four times in five, though small ones can be far off."}, "notes": ["The gradients are for atoms at rest. Vzz is the tensor's principal value of largest size. A coupling is the size of eQVzz/h, for the isotope's tabulated quadrupole moment Q (Stone, IAEA, INDC(NDS)-0833, 2021)."], "caution": "Some of these results are doubtful; see the notes after them.", "values": {"sites": {"Mg": {"Vzz_1e21_V_per_m2": -0.68, "asymmetry": 0.39, "isotope": "25Mg", "quadrupole_coupling_size_MHz": 3.26, "highest_NQR_line_MHz": 0.951}, "Ga": {"Vzz_1e21_V_per_m2": -7.27, "asymmetry": 0.42, "isotope": "69Ga", "quadrupole_coupling_size_MHz": 30.1, "highest_NQR_line_MHz": 15.5}, "Al": {"Vzz_1e21_V_per_m2": -1.09, "asymmetry": 0.08, "Vzz_axis": "at 36° to its shortest bond (to Ga)", "isotope": "27Al", "quadrupole_coupling_size_MHz": 3.86, "highest_NQR_line_MHz": 1.16}, "Ge": {"Vzz_1e21_V_per_m2": -12.3, "asymmetry": 0.55, "isotope": "73Ge", "quadrupole_coupling_size_MHz": 58.2, "highest_NQR_line_MHz": 9.46}}}, "structure": {"cell": {"a": 4.406, "b": 3.213, "c": 5.582, "beta": 110.64}, "sites": [["Mg", "1a", 0, 0, 0], ["Ga", "1a", 0.0727, 0, 0.5152], ["Al", "1b", 0.535, 0.5, 0.4231], ["Ge", "1b", 0.4625, 0.5, 0.9064]], "relaxed_in": "r²SCAN", "starting_structure": "a calculated one from the Alexandria database"}, "ground_state": {"method": "r²SCAN", "program": "dft", "energy_above_hull_meV_per_atom": 175, "magnetic_order": "none"}, "notes_on_the_results": {"notes": ["By Löwdin's projections, Al's p orbital along the axis of Vzz holds 0.70 electrons, and the two across it 0.65 each on average. These counts move charge from anions to cations, so they compare only between sites with like neighbours, and to about 0.03 electron. In our tests an imbalance of under 0.2 electron followed the gradient poorly.", "At Mg, Ga and Ge, a coarser mesh of k-points may change the gradient by up to a quarter, or by 0.04 × 10²¹ V/m² where it is small."]}, "run_times": {"this_property": ["r²SCAN single point with electric field gradients, 2 runs (4 atoms): 42 s (5,280 k-points) and 49 s (13,440 k-points) on 16 vCPUs (Intel Xeon).", "r²SCAN single point (4 atoms, 2,688 k-points): 16 s on 16 vCPUs (Intel Xeon).", "Together these used 29 vCPU-minutes."]}}